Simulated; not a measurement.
{"formula": "SnGe(PO4)2", "space_group": "C2/m", "property": "infrared spectrum", "method": {"name": "r²SCAN, from the harmonic vibrations at Γ and the Born charges", "program": "dft", "known_error": "In our tests of r²SCAN on 200 measured infrared and Raman lines of 41 crystals, half of the frequencies were within 1.6% and nine in ten within 7%, soft ones worst, but no intensity was compared with a measurement."}, "notes": ["By symmetry, the optical modes are 9Ag + 6Bg, seen in Raman spectra alone; and 7Au + 11Bu, seen in infrared spectra alone.", "Only a few kinds of bond are examined in naming a mode's motion, so it may also stretch others.", "The lines are at their harmonic, transverse frequencies, and a negative one is imaginary. Stability away from Γ wasn't calculated. Intensities are areas, averaged over directions and for a mole of the formula as it's written. A relative one has the largest as 100, and is null where symmetry forbids the line. Brackets give the direction of the field that is absorbed. Only the main shares of the kinetic energy are given.", "The values leave out spin–orbit coupling.", "The remaining notes are on the crystal's structure and ground state.", "The gap in r²SCAN is typically 20 to 30% too narrow, by our tests."], "caution": "Some of these results are doubtful; see the notes after them.", "structure": {"cell": {"a": 7.846, "b": 5.111, "c": 7.329, "beta": 93.12}, "sites": [["Sn", "2a", 0, 0, 0], ["Ge", "2c", 0, 0, 0.5], ["P", "4i", 0.3641, 0, 0.707], ["O", "4i", 0.231, 0, 0.5475], ["O", "4i", 0.301, 0, 0.8976], ["O", "8j", 0.0214, 0.2528, 0.3136]], "relaxed_in": "r²SCAN", "starting_structure": "a calculated one from the Open Quantum Materials Database"}, "values": {"infrared_active_lines": 18, "strongest_line_cm-1": null, "as_calculated_for_the_unstable_structure": {"strongest_line_cm-1": 942, "its_intensity_km_per_mol": 2527, "total_intensity_km_per_mol": 10536, "highest_polar_longitudinal_frequency_cm-1": 1202, "lines": [{"frequency_cm-1": -79, "symmetry": "Bu (⊥ b)", "relative_intensity": 16, "raman_active": false, "kinetic_energy": "Sn 64%, O 24%"}, {"frequency_cm-1": -29, "symmetry": "Au (∥ b)", "relative_intensity": 6, "raman_active": false, "kinetic_energy": "Sn 65%, O 21%"}, {"frequency_cm-1": 86, "symmetry": "Bu (⊥ b)", "relative_intensity": 15, "raman_active": false, "kinetic_energy": "Sn 64%, O 23%"}, {"frequency_cm-1": 112, "symmetry": "Bg", "relative_intensity": null, "raman_active": true, "kinetic_energy": "O 100%", "motion": "turns PO₄ groups"}, {"frequency_cm-1": 152, "symmetry": "Au (∥ b)", "relative_intensity": 0, "raman_active": false, "kinetic_energy": "O 87%", "motion": "turns PO₄ groups"}, {"frequency_cm-1": 186, "symmetry": "Ag", "relative_intensity": null, "raman_active": true, "kinetic_energy": "O 77%, P 23%", "motion": "shifts PO₄ groups"}, {"frequency_cm-1": 187, "symmetry": "Bu (⊥ b)", "relative_intensity": 6, "raman_active": false, "kinetic_energy": "O 79%, Ge 16%", "motion": "turns PO₄ groups"}, {"frequency_cm-1": 213, "symmetry": "Bg", "relative_intensity": null, "raman_active": true, "kinetic_energy": "O 76%, P 24%", "motion": "shifts PO₄ groups"}, {"frequency_cm-1": 224, "symmetry": "Ag", "relative_intensity": null, "raman_active": true, "kinetic_energy": "O 73%, P 27%", "motion": "shifts PO₄ groups"}, {"frequency_cm-1": 258, "symmetry": "Au (∥ b)", "relative_intensity": 2, "raman_active": false, "kinetic_energy": "O 98%", "motion": "turns PO₄ groups"}, {"frequency_cm-1": 293, "symmetry": "Au (∥ b)", "relative_intensity": 34, "raman_active": false, "kinetic_energy": "Ge 51%, O 49%"}, {"frequency_cm-1": 294, "symmetry": "Bg", "relative_intensity": null, "raman_active": true, "kinetic_energy": "O 98%", "motion": "turns PO₄ groups"}, {"frequency_cm-1": 302, "symmetry": "Bu (⊥ b)", "relative_intensity": 16, "raman_active": false, "kinetic_energy": "Ge 68%, O 23%"}, {"frequency_cm-1": 389, "symmetry": "Ag", "relative_intensity": null, "raman_active": true, "kinetic_energy": "O 79%, P 21%"}, {"frequency_cm-1": 404, "symmetry": "Bu (⊥ b)", "relative_intensity": 2, "raman_active": false, "kinetic_energy": "O 71%, Ge 24%", "motion": "bends PO₄ groups"}, {"frequency_cm-1": 418, "symmetry": "Bu (⊥ b)", "relative_intensity": 25, "raman_active": false, "kinetic_energy": "O 57%, Ge 36%"}, {"frequency_cm-1": 444, "symmetry": "Ag", "relative_intensity": null, "raman_active": true, "kinetic_energy": "O 100%", "motion": "bends PO₄ groups"}, {"frequency_cm-1": 473, "symmetry": "Au (∥ b)", "relative_intensity": 0, "raman_active": false, "kinetic_energy": "O 97%", "motion": "bends PO₄ groups"}, {"frequency_cm-1": 495, "symmetry": "Bg", "relative_intensity": null, "raman_active": true, "kinetic_energy": "O 99%", "motion": "bends PO₄ groups"}, {"frequency_cm-1": 532, "symmetry": "Bu (⊥ b)", "relative_intensity": 12, "raman_active": false, "kinetic_energy": "O 71%, P 29%", "motion": "bends PO₄ groups"}, {"frequency_cm-1": 538, "symmetry": "Ag", "relative_intensity": null, "raman_active": true, "kinetic_energy": "O 68%, P 32%", "motion": "bends PO₄ groups"}, {"frequency_cm-1": 554, "symmetry": "Bg", "relative_intensity": null, "raman_active": true, "kinetic_energy": "O 64%, P 36%", "motion": "bends PO₄ groups"}, {"frequency_cm-1": 557, "symmetry": "Au (∥ b)", "relative_intensity": 5, "raman_active": false, "kinetic_energy": "O 53%, P 38%", "motion": "bends PO₄ groups"}, {"frequency_cm-1": 657, "symmetry": "Bu (⊥ b)", "relative_intensity": 20, "raman_active": false, "kinetic_energy": "O 60%, P 32%", "motion": "bends PO₄ groups"}, {"frequency_cm-1": 665, "symmetry": "Ag", "relative_intensity": null, "raman_active": true, "kinetic_energy": "O 82%, P 18%", "motion": "bends PO₄ groups"}, {"frequency_cm-1": 914, "symmetry": "Bg", "relative_intensity": null, "raman_active": true, "kinetic_energy": "O 63%, P 37%", "motion": "stretches P–O antisymmetrically"}, {"frequency_cm-1": 942, "symmetry": "Au (∥ b)", "relative_intensity": 100, "raman_active": false, "kinetic_energy": "O 62%, P 38%", "motion": "stretches P–O antisymmetrically"}, {"frequency_cm-1": 970, "symmetry": "Ag", "relative_intensity": null, "raman_active": true, "kinetic_energy": "O 72%, P 28%", "motion": "stretches P–O antisymmetrically"}, {"frequency_cm-1": 977, "symmetry": "Bu (⊥ b)", "relative_intensity": 33, "raman_active": false, "kinetic_energy": "O 84%, P 16%", "motion": "stretches P–O"}, {"frequency_cm-1": 1043, "symmetry": "Ag", "relative_intensity": null, "raman_active": true, "kinetic_energy": "O 91%", "motion": "stretches P–O"}, {"frequency_cm-1": 1055, "symmetry": "Bu (⊥ b)", "relative_intensity": 54, "raman_active": false, "kinetic_energy": "O 77%, P 22%", "motion": "stretches P–O"}, {"frequency_cm-1": 1115, "symmetry": "Bu (⊥ b)", "relative_intensity": 70, "raman_active": false, "kinetic_energy": "O 63%, P 37%", "motion": "stretches P–O antisymmetrically"}, {"frequency_cm-1": 1190, "symmetry": "Ag", "relative_intensity": null, "raman_active": true, "kinetic_energy": "O 58%, P 42%", "motion": "stretches P–O antisymmetrically"}]}}, "ground_state": {"method": "r²SCAN", "program": "dft", "energy_above_hull_meV_per_atom": 37, "magnetic_order": "none"}, "notes_on_the_results": {"notes": ["No line or strength counts as a value, since the structure is unstable.", "The Born charges, as means over directions and each element's atoms, are 3.64 for Sn, 4.44 for Ge, 3.81 for P and −1.96 for O. A line's dipole needn't follow from the mean Born charges, since their principal values run from 3.07 to 4.47 for Sn and from −3.13 to −0.99 for O.", "An imaginary frequency means that in r²SCAN the crystal would distort along that vibration. Moving the atoms along the vibration at 79i cm⁻¹ would lower the space group to Cm."]}, "run_times": {"this_property": ["r²SCAN DFPT Γ-point phonons, permittivity and Born charges with their ground state (12 atoms, 64 k-points, further k-points of its own for the field's response): 22 s on 16 vCPUs (AMD EPYC)."]}}